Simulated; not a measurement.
{"property": "formation energy and charge levels of a defect in a 2D semiconductor or insulator", "host": "monolayer HfSe₂ (1T)", "formula": "HfSe2", "defect": "Fe on a site of Hf", "symbol": "Fe_Hf", "series": ["Atoms on a site of Hf, in monolayer HfSe₂, with what is put in changing", "Monolayers with Fe on the site of a cation, with the host changing"], "method": "Plane-wave PAW DFT in our DFT code, on a free-standing monolayer that repeats only in its plane, with no symmetry and no vibrations. r²SCAN+rVV10 made 73 rough relaxations in a cell of 36 sites at one k-point, from different sites, remade bonds, random moves and net spins, and from the lowest neutral shapes among 120 relaxations in the learned potential PET-MAD and in another. r²SCAN+rVV10 relaxed the lowest few at each charge in the main cell of 108 sites at Γ, and HSE06, which has no dispersion here, relaxed the lowest few of those, and each charge's shape at the next. r²SCAN+rVV10 also tried HSE06's lowest. rev-vdW-DF2 relaxed only r²SCAN+rVV10's lowest, or failing that HSE06's. Each of these three functionals has its own lattice, which is held. Forces were brought under 0.025 eV/Å. The charges from −2 to +2 were tried. The screened hybrid is a single point on HSE06's structure. It is r²SCAN with a share of exact exchange that follows the sheet's calculated screening, from 8% at short range to 100% at long range. Spin–orbit coupling is only in the values that name it, which are single points with any moment along the normal. Each listed charge's lowest state in the main cell was tested by our DFT code's search for lower electronic states. A charged cell is corrected to a lone defect by our own form of the dielectric-slab correction (after Komsa and others, Phys. Rev. X 4, 031044), with r²SCAN+rVV10's static polarisabilities and the far atoms' potentials.", "lab_check_and_known_error": "This kind missed its lab check for levels, sites and ionisation energies, and passed it for the type of doping. The levels were measured by tunnelling in Mo and W dichalcogenides on substrates, while these sheets are free, and are themselves uncertain by 0.1 to 0.35 eV. With spin–orbit shifts added, HSE06's one-electron levels missed 21 measured depths by 0.30 eV on average (14% of the gap, against a mark of 10%), mostly by being shallower, and ordered 87% of clearly different pairs rightly. Its charge transition levels missed 12 by 0.29 eV (15%), the screened hybrid's by 0.27 (14%), and both ordered only 55% rightly. HSE06 had the measured type of doping in 24 of 26 cases, and the site, shape or spin in 10 of 14, some of them measured on thicker crystals, and two hosts' ionisation energies missed by 3% on average. Before doubtful measurements were set aside those were 25 of 29, 10 of 15 and, for three hosts, 6%. No formation energy was checked against a measurement. In r²SCAN+rVV10, and mostly in Mo and W dichalcogenides, a cell about twice as large moved formation energies and levels by 0.02 eV on average (under 1% of the mean energy or gap), though a shallow carrier's can move by 0.2. In that functional VASP repeated 49 formation energies to 0.02 eV on average (0.7% of their mean size), and 99 levels to under 0.01 eV (0.3% of the gap). In 59 cases from across this kind, a search with three times the starts found an HSE06 state that was over 0.1 eV lower (4% of a typical gap) at 10 of 195 charges, by up to 0.85 eV, though at none in a Mo or W dichalcogenide.", "definitions": "A defect counts as named while its guests stay near their sites and no other atom leaves its own by most of a bond. Other defects of the same atoms, such as swaps, weren't searched in full. Charge transition levels are thermodynamic, between the lowest shapes and spins found at each charge, and include the weakly screened energy of charging a sheet in vacuum. Of the band gaps, only the screened hybrid's and G₀W₀'s have that energy too, so a level just beyond another method's edge (a negative depth) can be inside a free sheet's gap. The screened hybrid's depths can be a few tenths of an eV too large, as its gap is mostly wider than G₀W₀'s and lacks spin–orbit coupling. A substrate or a dielectric would narrow the gap, and make donors and acceptors shallower. A carrier spreads over the cell if its mean weight on the outer half of the atoms is over 60% of that on all. A charge that is only such a carrier isn't counted, and a method that doesn't hold a charge has no value for its levels. A defect that is positive at mid-gap acts as a donor, and one that is negative as an acceptor, while a neutral one may still be a deep trap. There two charges are given where a level lies within 0.1 eV, and a neutral defect's spread carrier counts as given up. The screening length is 2π times the in-plane polarisability. One-electron levels are Kohn–Sham eigenvalues above that method's valence band, aligned by the far atoms with no charge correction. They're among the ten bands on either side of the last filled one, less those that spread over the cell. Without spin or spin–orbit coupling each holds two electrons. HSE06's solid reservoirs have r²SCAN+rVV10's cells, which are scaled to its own minimum unless they hold layers, chains or molecules. In a limit that is rich in one of the host's elements, the monolayer sets the other's, and no further compound is considered. A method in which the monolayer is unstable against its elements has no such limits. Heights count from the bent sheet, and nearest atoms are in Å from the defect's middle, with z along the normal. Moments are Hirshfeld's. A small v is a vacancy.", "notes": ["The functionals differ over magnetic metals, and HSE06 suits them least, so formation energies from metallic Fe are less sure, though the levels don't rest on that. In HSE06, r²SCAN+rVV10 and rev-vdW-DF2 that metal has 2.9, 2.6 and 2.1 μB, and a cohesion of 3.3, 4.9 and 5.0 eV an atom.", "Fe_Hf(0) has a spin that may depend on the cell and its k-point, since carriers spread over the cell.", "In HSE06 the level to the charge +2 lies well inside the valence band, and isn't listed.", "In HSE06 the level to the charge +1 lies well inside the valence band, and isn't listed."], "host_values": {"lattice_constants_Å": {"HSE06": [3.771], "r²SCAN+rVV10": [3.755], "rev-vdW-DF2": [3.75]}, "bonds_in_HSE06_Å": {"Hf–Se": [2.68]}, "band_gap_eV": {"HSE06": 1.36, "screened hybrid": 2.06, "r²SCAN+rVV10": 0.95, "rev-vdW-DF2": 0.57, "r²SCAN+rVV10 with spin–orbit coupling": 0.78, "G₀W₀ from r²SCAN, on HSE06's structure": 2.03}, "valence_band_from_the_vacuum_eV": {"HSE06": -6.14, "screened hybrid": -6.49, "r²SCAN+rVV10": -5.9, "rev-vdW-DF2": -5.69, "r²SCAN+rVV10 with spin–orbit coupling": -5.71}, "static_screening_length_in_r²SCAN+rVV10_Å": 133.8, "formation_energy_eV_per_formula_unit": {"HSE06": -4.65, "r²SCAN+rVV10": -4.4, "rev-vdW-DF2": -3.82}}, "formation_energy_when_neutral_eV": {"caution": "Some of these results are doubtful; see the notes after them.", "from bcc Fe and hcp Hf": {"HSE06": 4.29, "r²SCAN+rVV10": 4.57, "rev-vdW-DF2": 4.49}, "on the two limits": "They are lower bounds, since a guest's own compounds with the host's elements may form first, which can raise them by several eV.", "Hf-rich, with Fe from bcc Fe": {"HSE06": 4.29, "r²SCAN+rVV10": 4.57, "rev-vdW-DF2": 4.49}, "Se-rich, with Fe from bcc Fe": {"HSE06": -0.36, "r²SCAN+rVV10": 0.16, "rev-vdW-DF2": 0.67}, "notes_on_the_results": {"caution": ["A carrier spreads over the cell, so this value depends on the cell's size. In r²SCAN+rVV10 it moves by +0.27 eV from Γ to the zone's boundary."]}}, "charge_with_the_Fermi_level_at_mid_gap": {"HSE06": "-1", "screened hybrid": "-1", "r²SCAN+rVV10": "-1", "rev-vdW-DF2": "-1"}, "charges_stable_within_the_gap": {"HSE06": [0, -1, -2], "screened hybrid": [0, -1, -2]}, "charge_transition_levels": [{"transition": "(0/-1)", "caution": "Some of these results are doubtful; see the notes after them.", "from_the_vacuum_eV": {"HSE06": -5.91, "screened hybrid": -5.94, "r²SCAN+rVV10": -5.71, "rev-vdW-DF2": -5.5, "r²SCAN+rVV10 with spin–orbit coupling": -5.53}, "above_the_valence_band_eV": {"HSE06": 0.22, "screened hybrid": 0.55, "r²SCAN+rVV10": 0.19, "rev-vdW-DF2": 0.19, "r²SCAN+rVV10 with spin–orbit coupling": 0.19}, "below_the_conduction_band_eV": {"HSE06": 1.14, "screened hybrid": 1.5, "r²SCAN+rVV10": 0.76, "rev-vdW-DF2": 0.38, "r²SCAN+rVV10 with spin–orbit coupling": 0.6}, "notes_on_the_results": {"caution": ["A carrier spreads over the cell, so this is a shallow, band-like level whose depth is mostly set by the cell's size, above all in the screened hybrid. In r²SCAN+rVV10 it moves by -0.23 eV from Γ to the zone's boundary."]}}, {"transition": "(-1/-2)", "from_the_vacuum_eV": {"HSE06": -5.01, "screened hybrid": -4.87, "r²SCAN+rVV10": -4.78, "rev-vdW-DF2": -4.93, "r²SCAN+rVV10 with spin–orbit coupling": -4.77}, "above_the_valence_band_eV": {"HSE06": 1.13, "screened hybrid": 1.62, "r²SCAN+rVV10": 1.12, "rev-vdW-DF2": 0.76, "r²SCAN+rVV10 with spin–orbit coupling": 0.94}, "below_the_conduction_band_eV": {"HSE06": 0.24, "screened hybrid": 0.43, "r²SCAN+rVV10": -0.17, "rev-vdW-DF2": -0.19, "r²SCAN+rVV10 with spin–orbit coupling": -0.16}}], "agreement_of_the_methods": "HSE06, r²SCAN+rVV10 and rev-vdW-DF2 agree on the sign of the formation energy from the elements, and span 0.28 eV, or 6% of the largest. HSE06, screened hybrid, r²SCAN+rVV10 and rev-vdW-DF2 agree on its charge at mid-gap. From the vacuum, the 4 functionals' (0/-1) levels span 0.44 eV, or 32% of HSE06's gap. From the vacuum, the 4 functionals' (-1/-2) levels span 0.23 eV, or 17% of HSE06's gap.", "states": [{"charge": 0, "method": "HSE06", "net_spin_μB": 6, "structure": "One Fe lies on a site of Hf, with 6 Se at 2.63 (×4) and 2.64 (×2) Å.", "largest_moments_μB": ["Fe 3.92", "Se 0.15", "Se 0.15", "Se 0.15", "Se 0.15", "Se 0.15", "Se 0.15"], "Bader_charges_e": ["Fe +1.24"], "holes_spread_over_the_cell": 1, "one_electron_levels_in_the_gap_eV": {"HSE06": [], "r²SCAN+rVV10 with spin–orbit coupling": ["0.61 (×2): empty", "0.65: empty"]}, "nearest_atoms": ["Fe 0.00 0.00 -0.01", "Se 0.00 -2.13 -1.54", "Se 0.00 2.13 1.54", "Se 1.85 1.07 -1.54", "Se 1.84 -1.07 1.54", "Se -1.85 -1.07 1.54", "Se -1.85 1.07 -1.55", "Hf 3.70 0.00 0.00", "Hf 1.85 -3.21 0.00", "Hf 1.85 3.21 0.00", "Hf -1.86 -3.21 0.00", "Hf -1.85 3.21 0.00", "Hf -3.71 0.00 0.00"], "next_states_found": [{"higher_by_eV": {"HSE06": 0.15}, "net_spin_μB": 4, "structure": "One Fe lies on a site of Hf, with 6 Se at 2.51 (×4), 2.68 and 2.70 Å."}, {"higher_by_eV": {"HSE06": 0.24}, "net_spin_μB": 2, "structure": "One Fe lies on a site of Hf, with 6 Se at 2.51 (×2) and 2.54 (×4) Å. Its moments are opposed (a broken-symmetry state), so this isn't a true gap between multiplets."}]}, {"charge": -1, "method": "HSE06", "net_spin_μB": 5, "structure": "One Fe lies on a site of Hf, with 6 Se at 2.63 Å.", "largest_moments_μB": ["Fe 3.92", "Se 0.14", "Se 0.14", "Se 0.14", "Se 0.14", "Se 0.14", "Se 0.14"], "Bader_charges_e": ["Fe +1.25"], "one_electron_levels_in_the_gap_eV": {"HSE06": [], "r²SCAN+rVV10 with spin–orbit coupling": ["0.58 (×2): empty", "0.62: empty"]}, "charge_correction_eV": 0.45, "nearest_atoms": ["Fe 0.00 0.00 0.01", "Se 1.85 1.07 -1.53", "Se 0.00 -2.13 -1.53", "Se -1.85 1.07 -1.53", "Se 1.85 -1.07 1.56", "Se -1.85 -1.07 1.56", "Se 0.00 2.14 1.55", "Hf 1.85 -3.21 0.01", "Hf -1.85 3.21 0.01", "Hf 3.70 0.00 0.02", "Hf 1.85 3.21 0.01", "Hf -1.86 -3.20 0.02", "Hf -3.71 0.00 0.02"]}, {"charge": -2, "method": "HSE06", "net_spin_μB": 4, "structure": "One Fe lies on a site of Hf, with 6 Se at 2.67 (×2) and 2.72 (×4) Å and 6 Hf at 3.64 (×2) and 3.67 (×4) Å.", "largest_moments_μB": ["Fe 3.58", "Se 0.06", "Se 0.06"], "Bader_charges_e": ["Fe +1.07"], "one_electron_levels_in_the_gap_eV": {"HSE06": [], "r²SCAN+rVV10 with spin–orbit coupling": ["0.42: filled"]}, "charge_correction_eV": 1.81, "nearest_atoms": ["Fe 0.00 0.00 0.00", "Se 0.00 -2.19 -1.54", "Se 0.00 2.19 1.54", "Se -1.91 1.10 -1.59", "Se 1.91 1.10 -1.60", "Se 1.91 -1.10 1.60", "Se -1.91 -1.10 1.60", "Hf 3.64 0.00 0.00", "Hf -3.64 0.00 0.00", "Hf 1.84 3.18 -0.04", "Hf -1.84 -3.18 0.04", "Hf -1.84 3.18 -0.03", "Hf 1.84 -3.18 0.04"]}], "run_times": ["r²SCAN+rVV10 single point in our DFT code (36 atoms): 17 s on 4 vCPUs (AMD EPYC).", "r²SCAN+rVV10 rough relaxations of the search, up to eight in turn, in our DFT code, 20 runs (36 atoms): 49 to 1,846 s each on 4 vCPUs (AMD EPYC 9755).", "relaxations with a learned potential, and not DFT (36 atoms): 3 s on one shared H100.", "relaxations with the learned potential PET-MAD, and not DFT (36 atoms): 64 s on 16 vCPUs (AMD EPYC).", "r²SCAN+rVV10 single point in our DFT code, 7 runs (108 atoms): 94 to 1,284 s each on 16 vCPUs (AMD EPYC, AMD EPYC 9755, Intel Xeon 6975P-C).", "r²SCAN+rVV10 relaxation in our DFT code, in which at least one calculation stopped for want of memory, 7 runs (108 atoms): 561 to 1,551 s each on 16 vCPUs (AMD EPYC 9755, Intel Xeon 6975P-C, Intel Xeon Platinum 8488C).", "r²SCAN+rVV10 relaxation in our DFT code, 7 runs (108 atoms): 25 to 70 s each on one H100.", "r²SCAN+rVV10 relaxation in our DFT code, 6 runs (108 atoms): 422 to 626 s each on 16 vCPUs (AMD EPYC 9755, Intel Xeon 6975P-C).", "HSE06 single point in our DFT code (108 atoms): 14 s on one H200.", "HSE06 relaxation in our DFT code, 13 runs (108 atoms): 20 to 67 s each on one H100.", "HSE06 search for a lower electronic state in our DFT code, 5 runs (108 atoms): 58 to 264 s each on one H100.", "r²SCAN+rVV10 search for a lower electronic state in our DFT code, 4 runs (108 atoms): 881 to 1,281 s each on 16 vCPUs (AMD EPYC 9755, Intel Xeon 6975P-C).", "screened hybrid single point in our DFT code (108 atoms): 45 s on one H200.", "screened hybrid single point with a search for a lower electronic state in our DFT code, 5 runs (108 atoms): 178 to 491 s each on one H100.", "rev-vdW-DF2 single point in our DFT code (108 atoms): 38 s on 16 vCPUs (AMD EPYC).", "rev-vdW-DF2 relaxation with a search for a lower electronic state in our DFT code, 5 runs (108 atoms): 463 to 1,160 s each on 16 vCPUs (AMD EPYC 9755, Intel Xeon 6975P-C, Intel Xeon Platinum 8124M, Intel Xeon Platinum 8488C).", "r²SCAN+rVV10 spin–orbit single point in our DFT code (108 atoms): 25 s on one H200.", "r²SCAN+rVV10 spin–orbit single point with a search for a lower electronic state in our DFT code, 5 runs (108 atoms): 63 to 271 s each on one H100.", "r²SCAN+rVV10 search for a lower electronic state in our DFT code, in which at least one calculation stopped for want of memory (108 atoms): 1,191 s on 16 vCPUs (AMD EPYC 9755).", "r²SCAN+rVV10 search for a lower electronic state in our DFT code (108 atoms): 66 s on one H100."]}